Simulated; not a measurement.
{"material": "amorphous Ge₁₅P₁₅Se₃₅Te₃₅", "nominal_atomic_percent": {"Ge": 15.0, "P": 15.0, "Se": 35.0, "Te": 35.0}, "how_its_cells_were_made": "A learned potential (a NEP) cooled 6 melts of about 100 atoms (starting temperature 1200 K) at 0.7 K/ps, under 0.3 GPa, and another, PET-MAD, annealed them. VASP, in r²SCAN+rVV10 without spin, then relaxed each glass's atoms and volume at 0 K. The melts were cooled under a load, which was chosen to bring six trial glasses near their measured densities. So fast a quench leaves more disorder than a real glass has, and the composition may really crystallise or unmix.", "cell": "Number 4 of 6. One cell's values scatter about the glass's.", "atoms_in_the_cell": {"Ge": 15, "P": 16, "Se": 36, "Te": 36}, "structure": {"method": "A learned potential's quench, last relaxed in r²SCAN+rVV10 by our DFT code.", "cubic_cell_side_angstrom": 14.804, "positions_angstrom": {"Ge": [[2.51, 4.03, 2.69], [2.33, 7.29, 8.78], [12.71, 2.1, 7.19], [10.99, 8.63, 12.15], [7.24, 14.58, 4.19], [10.7, 8.23, 6.68], [2.93, 3.4, 6.02], [2.98, 0.9, 12.2], [11.71, 1.64, 10.09], [0.55, 12.62, 14.71], [11.78, 11.23, 13.89], [11.47, 4.59, 1.03], [9.81, 12.48, 2.1], [7.9, 4.65, 0.05], [8.46, 2.61, 11.75]], "P": [[4.97, 6.65, 0.45], [2.06, 8.72, 0.0], [8.92, 6.6, 6.88], [9.03, 5.53, 3.2], [3.75, 13.77, 0.05], [2.31, 0.46, 0.89], [14.07, 7.71, 13.72], [11.72, 5.21, 8.44], [14.64, 5.77, 14.73], [7.79, 11.26, 2.22], [1.81, 10.31, 7.14], [1.22, 1.15, 13.83], [1.81, 6.58, 0.65], [13.93, 3.27, 4.3], [4.96, 13.02, 1.76], [3.32, 5.58, 14.21]], "Se": [[4.3, 3.33, 4.08], [2.77, 11.95, 13.96], [4.34, 8.78, 14.52], [5.37, 0.25, 2.68], [7.0, 13.01, 5.83], [1.24, 8.26, 12.7], [9.88, 5.96, 14.71], [6.84, 3.84, 10.72], [2.14, 1.33, 6.8], [13.92, 10.8, 0.14], [13.86, 2.33, 9.27], [7.59, 2.0, 5.07], [10.88, 9.13, 14.52], [11.02, 0.65, 8.0], [14.6, 14.28, 13.2], [7.14, 4.52, 2.31], [7.1, 7.75, 7.46], [11.87, 12.06, 3.22], [10.56, 13.08, 14.68], [9.23, 14.66, 2.83], [10.61, 3.54, 11.07], [9.42, 5.35, 8.71], [13.81, 1.21, 5.31], [3.57, 3.61, 0.47], [6.34, 5.93, 13.56], [8.32, 5.01, 5.35], [1.01, 9.34, 9.03], [4.96, 0.2, 13.46], [12.13, 2.79, 14.46], [2.33, 6.54, 2.77], [13.23, 6.14, 1.68], [11.86, 4.2, 6.41], [0.99, 13.78, 1.93], [12.44, 7.31, 8.03], [8.17, 2.42, 14.13], [10.55, 3.8, 3.07]], "Te": [[4.25, 11.8, 4.87], [0.4, 13.06, 9.85], [14.16, 8.4, 4.65], [2.65, 10.02, 3.52], [8.7, 7.75, 11.34], [4.29, 7.43, 10.54], [4.21, 10.95, 7.63], [11.49, 8.27, 4.19], [3.01, 13.77, 10.42], [6.06, 8.19, 3.51], [6.42, 11.23, 10.76], [0.74, 5.2, 9.09], [7.48, 9.74, 12.8], [3.83, 10.19, 10.74], [3.42, 7.06, 6.43], [12.51, 1.23, 1.61], [11.59, 11.05, 11.3], [11.23, 14.68, 11.94], [12.82, 6.77, 11.81], [1.05, 4.38, 11.69], [0.75, 4.79, 5.53], [0.58, 12.56, 7.13], [8.13, 8.83, 1.76], [0.11, 11.02, 3.97], [7.28, 9.53, 5.61], [12.17, 11.45, 7.35], [11.2, 13.16, 5.45], [0.25, 2.64, 2.16], [6.86, 12.41, 0.2], [7.99, 1.56, 7.52], [3.61, 3.33, 11.44], [4.57, 4.72, 7.6], [4.39, 0.11, 6.62], [8.63, 0.06, 11.05], [9.75, 10.19, 8.08], [5.47, 1.72, 8.67]]}}, "density": {"method": "The volume that VASP's r²SCAN+rVV10 gave after the learned potential's quench.", "known_error": "It was about 4% under the measured density in 32 chalcogenide glasses and films.", "g_per_cm3": 4.62}, "thermal_conductivity": {"method": "Calculated by the harmonic theory of Allen and Feldman, in r²SCAN+rVV10 without spin, by our plane-wave PAW DFT code. That relaxed the cell's atoms again at its volume, to 0.003 eV/Å, and found its force constants by perturbation theory, at 300 eV and Γ. They were interpolated to 4×4×4 wavevectors, with the long-ranged forces of the Born charges. A mode's diffusivity sums its couplings to the others by the heat flux, and we gave that sum's delta function a Gaussian's standard deviation of 0.36 meV, which is four spacings of the lower half of the modes. The modes have Bose–Einstein statistics, and the structure is frozen at every temperature. Anharmonicity, the long free paths of sound waves, any electrons' heat and a film's interfaces are left out.", "known_error": "It usually reads low, and it failed its check on changes. For about 35 chalcogenide glasses and films at room temperature, it gave a median of about 0.75 of the measured value, and 0.6 to 1.15 for eight in ten. Most bulk selenides read about 0.7, as did Ge₂Sb₂Te₅, the best-measured film, while one laboratory's films and two Te-rich glasses mostly read high. It followed the changes among bulk Ge–Ga–Se glasses, but among like tellurides it did worse than assuming none. Other temperatures are unchecked, and many such glasses soften or crystallise below 600 K.", "at_300_k_w_per_m_k": 0.125, "along_x_y_and_z_at_300_k_w_per_m_k": [0.143, 0.111, 0.121], "by_temperature_w_per_m_k": {"100 K": 0.117, "150 K": 0.121, "200 K": 0.123, "250 K": 0.124, "300 K": 0.125, "400 K": 0.125, "500 K": 0.126, "600 K": 0.126}}, "dielectric_response": {"method": "Perturbation theory in r²SCAN+rVV10 by our DFT code, on one shifted k-point, with the ions' part from the harmonic modes at Γ. One soft mode can dominate that part in a cell.", "known_error": "These weren't checked against measurements, and defect levels in a quenched cell's gap can inflate them. In 99 chalcogenide cells the electronic constant was a median 6% above that of a method in VASP, and the static one 9%. In this cell, the program warned that the k-points may be too few for this response.", "electronic_dielectric_constant": 10.0, "static_dielectric_constant": 14.0, "mean_born_charges_e": {"Ge": 2.48, "P": 0.82, "Se": -1.29, "Te": -0.11}}, "run_times": ["r²SCAN+rVV10 relaxation, perturbation theory with a field and Allen–Feldman sums in our DFT code (103 atoms): 2,527 s on 16 vCPUs (AMD EPYC)."]}